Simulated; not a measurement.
{"formula": "BiPtTe", "space_group": "P2_13", "property": "phonon-limited electrical resistivity", "method": {"name": "Harmonic phonons and their coupling to the electrons by linear response in r²SCAN, without spin–orbit coupling, and then the Boltzmann equation, whose result our own script scales to the converged plasma energy", "program": "dft", "known_error": "In our tests it gave 0.35 to 1.6 times the measured resistivities of 37 compounds, and typically 0.85 times."}, "notes": ["The mesh of phonons stands for a supercell 12 Å wide. The electrons' smearing of 0.4 eV, with which the phonons were calculated, can hide a weak charge-density wave. For the sums over the Fermi surface, the phonons and their coupling were interpolated onto a much denser mesh.", "The wire is a square one along an edge of the cubic cell, whose walls scatter every electron diffusely. Wires in other directions may differ: in our two tests on cubic metals, they gave up to 7% more in NiAl, and about twice as much in ReO₃.", "Spin–orbit coupling is left out, which may matter with Bi and Pt.", "In our tests on 20 superconductors, λ in r²SCAN was typically 1.5 times the value inferred from experiment."], "caution": "Some of these results are doubtful; see the notes after them.", "structure": {"cell": {"a": 6.69}, "sites": [["Bi", "4a", 0.3688, 0.3688, 0.3688], ["Pt", "4a", 0.0043, 0.0043, 0.0043], ["Te", "4a", 0.6268, 0.6268, 0.6268]], "relaxed_in": "r²SCAN+rVV10", "starting_structure": "a calculated one from the Materials Project"}, "values": {"resistivity_300K_microohm_cm": 35, "resistivity_rise_300K_percent_per_K": 0.34, "resistivity_77K_microohm_cm": 7.4, "resistivity_of_8nm_wire_along_best_of_three_axes_300K_microohm_cm": 66, "current_weighted_mean_free_path_300K_nm": 6.5, "drude_lifetime_300K_fs": 9.4, "electronic_thermal_conductivity_by_wiedemann_franz_300K_W_per_m_K": 21, "plasma_energy_eV": 3.9, "root_mean_square_fermi_speed_1e6_m_per_s": 0.56, "states_of_both_spins_at_fermi_level_per_eV_per_atom": 0.46, "electron_phonon_coupling_lambda": 0.44, "transport_electron_phonon_coupling": 0.44, "phonon_energy_below_which_half_of_the_transport_coupling_lies_meV": 8.5, "phonon_energy_below_which_half_of_the_resistivity_at_77K_lies_meV": 8.1}, "ground_state": {"method": "r²SCAN+rVV10", "program": "dft", "energy_above_hull_meV_per_atom": 0, "magnetic_order": "none"}, "notes_on_the_results": {"notes": ["The values aren't for the structure given, but for the one to which it relaxes again in r²SCAN without dispersion forces, where its volume is 1.5% larger.", "In μΩ cm, the resistivity is 1207 times the transport coupling, λ_tr, over the square of the plasma energy in eV, times 0.98 for how fully 300 K excites the phonons, and times 0.99 for the rest: the current favours the states that scatter least, and the bands change within kT of the Fermi level. The rise with temperature and the value at 77 K are by Ziman's formula, which at 77 K lay 10 to 80% above the full Boltzmann equation in our tests.", "The mean free path isn't scaled to the converged plasma energy, and its convergence with the mesh for the Fermi surface wasn't checked. With an eighth of the points on the mesh for the Fermi surface, the resistivity comes out 4% lower, and the wire's differs by 2%. The full mesh's density of states is within 3% of the converged one. The phonons' own mesh wasn't refined. At q = (0.5, 0, 0) and q = (0.5, 0.5, 0.5) in the reciprocal axes of the cell that is given, where a distortion would double the primitive cell, the phonons are merely interpolated, so an instability there could be missed.", "The remaining notes are on the crystal's structure and ground state.", "An estimate puts this formula's other structure higher. It rests on a stored DFT result in the DFT code's r²SCAN, shifted by a fit to the scale of the DFT code's r²SCAN+rVV10. Only the shift depends on a structure that a learned potential relaxed."]}, "run_times": {"this_property": ["r²SCAN single point, 2 runs (12 atoms): 7 s (32 k-points) and 31 s (432 k-points) on 4 vCPUs (Intel Xeon 6975P-C).", "r²SCAN relaxation (12 atoms, 128 k-points, 5 steps): 16 s on 4 vCPUs (Intel Xeon 6975P-C).", "r²SCAN DFPT electron–phonon coupling with its ground state, Boltzmann resistivity and Eliashberg equations (12 atoms, 108 k-points, 4-point q-mesh, 2,048-point fine k- and q-mesh): 31 min on 60 vCPUs (AMD EPYC).", "Together these used 31 vCPU-hours."]}}